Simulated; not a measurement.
{"formula": "Sr2Ir4ZnGa3", "space_group": "P-4m2", "property": "electric field gradients and quadrupole couplings", "method": {"name": "r²SCAN", "program": "dft", "known_error": "These runs use's own PAW data, which differ from the ground state's."}, "notes": ["The gradients are for atoms at rest. Vzz is the tensor's principal value of largest size. A coupling is the size of eQVzz/h, for the isotope's tabulated quadrupole moment Q (Stone, IAEA, INDC(NDS)-0833, 2021). A site's number counts its element's sites in the structure's order.", "Spin–orbit coupling is left out, which can move the gradients at and beside Ir. In our tests it moved some heavy elements' by next to nothing, and Bi's in Bi₂Se₃ by over half."], "caution": "Some of these results are doubtful; see the notes after them.", "structure": {"cell": {"a": 4.298, "c": 10.235}, "sites": [["Sr", "2g", 0, 0.5, 0.2458], ["Ir", "1a", 0, 0, 0], ["Ir", "1b", 0.5, 0.5, 0], ["Ir", "2g", 0, 0.5, 0.6287], ["Zn", "1c", 0.5, 0.5, 0.5], ["Ga", "1d", 0, 0, 0.5], ["Ga", "2g", 0, 0.5, 0.8748]], "relaxed_in": "r²SCAN", "starting_structure": "a calculated one from the Alexandria database"}, "values": {"sites": {"Sr": {"Vzz_1e21_V_per_m2": -0.23, "asymmetry": 0.12, "isotope": "87Sr", "quadrupole_coupling_size_MHz": 1.71, "highest_NQR_line_MHz": 0.284}, "Ir1": {"Vzz_1e21_V_per_m2": 23.5, "asymmetry": 0.0, "Vzz_axis": "along c", "isotope": "191Ir", "quadrupole_coupling_size_MHz": 463, "highest_NQR_line_MHz": 232}, "Ir2": {"Vzz_1e21_V_per_m2": 23.1, "asymmetry": 0.0, "Vzz_axis": "along c", "isotope": "191Ir", "quadrupole_coupling_size_MHz": 457, "highest_NQR_line_MHz": 228}, "Ir3": {"Vzz_1e21_V_per_m2": -10.6, "asymmetry": 0.48, "Vzz_axis": "along c (towards a neighbouring Ga)", "isotope": "191Ir", "quadrupole_coupling_size_MHz": 208, "highest_NQR_line_MHz": 108}, "Zn": {"Vzz_1e21_V_per_m2": 0.3, "asymmetry": 0.0, "isotope": "67Zn", "quadrupole_coupling_size_MHz": 0.883, "highest_NQR_line_MHz": 0.265}, "Ga1": {"Vzz_1e21_V_per_m2": -0.5, "asymmetry": 0.0, "isotope": "69Ga", "quadrupole_coupling_size_MHz": 2.07, "highest_NQR_line_MHz": 1.04}, "Ga2": {"Vzz_1e21_V_per_m2": -2.91, "asymmetry": 0.01, "isotope": "69Ga", "quadrupole_coupling_size_MHz": 12.0, "highest_NQR_line_MHz": 6.01}}}, "ground_state": {"method": "r²SCAN", "program": "dft", "energy_above_hull_meV_per_atom": 45, "magnetic_order": "none"}, "notes_on_the_results": {"notes": ["By Löwdin's projections in the DFT code, Ir1's d orbitals hold 8.16 electrons, and dxy + dx²−y² − (dxz + dyz)/2 − dz² is −0.19, with z along the axis of Vzz; Ir2's d orbitals hold 8.16 electrons, and dxy + dx²−y² − (dxz + dyz)/2 − dz² is −0.19, with z along the axis of Vzz; Ir3's d orbitals hold 8.35 electrons, and dxy + dx²−y² − (dxz + dyz)/2 − dz² is +0.04, with z along the axis of Vzz. These counts move charge from anions to cations, so they compare only between sites with like neighbours, and to about 0.03 electron. A positive imbalance makes Vzz more positive, but uneven p orbitals, which aren't counted, often outweigh it.", "The gradient at Ir1, Ir2 and Ir3 is less sure than the known error says.", "At Sr, Zn, Ga1 and Ga2, a coarser mesh of k-points may change the gradient by up to a quarter, or by 0.04 × 10²¹ V/m² where it is small."]}, "run_times": {"this_property": ["r²SCAN single point with electric field gradients (10 atoms, 2,048 k-points): 49 s on 4 vCPUs (AMD EPYC).", "r²SCAN single point with electric field gradients on a coarser k-mesh as a check (10 atoms, 968 k-points): 85 s on 4 vCPUs (Intel Xeon).", "r²SCAN single point (10 atoms, 486 k-points): 46 s on 4 vCPUs (AMD EPYC).", "Together these used 12 vCPU-minutes."]}}